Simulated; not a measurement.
{"fragment": "SiFI3", "formula": "SiFI3", "face": "HfSi(210)", "about": "Part of a network of reactions for the thermal atomic layer deposition of HfSi on itself. The slab was cut from the crystal at rev-vdW-DF2's lattice (a = 6.878, b = 3.778, c = 5.234 Å), and is 6.0 Å thick, with its lowest 42% of atoms held and Si outermost. In rev-vdW-DF2 it had the lowest surface energy of 39 endings of 9 low-index faces that aren't polar, each in its smallest cell, at chemical potentials midway between those of the film's equilibria with its two neighbouring solids. In rev-vdW-DF2's tests of this slab with Cl, CO and an adatom, a finer k-mesh than the energies' moved an energy of adsorption by up to 0.004 eV (0.2%), a wider cell (where the site was the same) by 0.009 eV (0.5%), and more held layers by 0.07 eV (4.1%), where the percentages are of those energies' mean size.", "method": "Plane-wave PAW DFT. rev-vdW-DF2 made the structures and vibrations, from starts that learned potentials proposed, and r²SCAN+rVV10, optB88-vdW and RPBE are single points on those structures. optB88-vdW is close kin to rev-vdW-DF2, so their agreement shows little, and RPBE has no dispersion, so it binds large fragments too weakly. A star marks what is adsorbed. Each fragment is alone in its cell on a clean face, where a film that grows is crowded and rough. Energies are electronic, with no zero-point energy unless they say so. The slab is Hf24Si24, with its lowest 20 atoms held, in a cell of 1.07 nm² by 22.5 Å, with a dipole correction. Its k-mesh is 2×2 shifted for structures and 3×3 for energies, which are extrapolated from a Gaussian smearing of 0.2 eV. Each energy had a search for lower electronic states. rev-vdW-DF2's also tested for a magnet, and the other methods have spin only where it found one. Free molecules and solids were relaxed in rev-vdW-DF2 too, in cells and meshes of their own, and each method has one cutoff for them and the slab. Atoms count as bonded within 1.22 times the sum of their covalent radii plus 0.1 Å, and hollows of different stacking aren't told apart. Wavenumbers are with the slab held still, so by the reduced mass the stretch of a bond to one of its atoms is too low, by up to about half where that atom is much the lighter.", "search": "The learned potential PET-MAD relaxed 112 starts, which were made by bringing the free molecule down onto the face, and as that could put its centre on the slab, 72 more that were docked. It then tried 96 changes to the lowest. Another learned potential relaxed 144 more starts. DFT relaxed 5 of the proposed structures.", "known_errors": ["Against 9 binding energies of H, O and small molecules on Ru, Rh and Ir, derived from measurements, the mean absolute error was 0.33 eV (29% of the mean size) in rev-vdW-DF2, 0.49 (43%) in r²SCAN+rVV10, 0.33 (29%) in optB88-vdW and 0.29 (25%) in RPBE. In rev-vdW-DF2, all of them were too strong. RPBE's error is mostly that of NH₃ and two alkanes, which it binds too weakly or not at all. In rev-vdW-DF2, 7 differences between them of over 0.2 eV (0.61 on average) were 25% off, and 100% had the right sign. So rev-vdW-DF2 missed our pass mark (0.2 eV and 25%, with differences under 50% off and 85% right in sign). Trends between faces are barely tested. No measured case had a halogen, a precursor or a large ligand, or was on Mo or a compound.", "A random 75 early fragments were searched again, about three times as hard and from another seed. In rev-vdW-DF2 that found a state over 0.1 eV lower (3% of a mean formation energy) in 6 of them, by at most 0.8 eV. The larger ones among them had had about 50 to 65 starts on PET-MAD, where later ones have 112."], "first_starts_that_became_something_else_on_PET-MAD": {"SiFI2* + I*": 71, "SiFI* + 2 I*": 29}, "adsorption_energy_eV": {"reaction": "SiFI3(g) → SiFI3*", "rev-vdW-DF2": -2.74, "r²SCAN+rVV10": -2.62, "optB88-vdW": -2.89, "RPBE": -1.34, "range": "1.55 eV, 65% of their mean size (0.27 eV without RPBE)", "signs": "agree"}, "formation_energy_eV": {"reaction": "HF(g) + SiH4(g) + 3 HI(g) → SiFI3* + 4 H2(g)", "rev-vdW-DF2": -5.91, "r²SCAN+rVV10": -5.94, "optB88-vdW": -6.16, "RPBE": -4.15, "range": "2.01 eV, 36% of their mean size (0.25 eV without RPBE)", "signs": "agree"}, "desorption": {"about": "Whole, by detailed balance with an ideal gas, assuming that every collision sticks with no barrier, on 15 sites a nm². It may react sooner. The adsorbate's atoms vibrate harmonically on a rigid slab, with imaginary modes and those under 50 cm⁻¹ raised to that, which understates the entropy of what is loosely bound.", "°C": [200, 300, 400], "rev-vdW-DF2_zero_point_change_on_adsorbing_eV": -0.02, "free_energy_of_adsorption_at_10_Pa_eV": {"rev-vdW-DF2": [-1.47, -1.22, -0.97], "r²SCAN+rVV10": [-1.35, -1.1, -0.85], "optB88-vdW": [-1.62, -1.36, -1.12], "RPBE": [-0.07, 0.18, 0.43]}, "log10_rate_constant_per_s": {"rev-vdW-DF2": [-12.1, -7.2, -3.8], "r²SCAN+rVV10": [-10.8, -6.1, -2.8], "optB88-vdW": [-13.6, -8.4, -4.8], "RPBE": [2.9, 5.2, 6.7], "range": [16.5, 13.6, 11.5], "range_without_RPBE": [2.8, 2.3, 2.0]}}, "in_rev-vdW-DF2": {"bonded": "Si to 1 Si; I to 1 Hf (×3)", "bonds_to_the_slab_Å": {"Si2–Si(s)": [2.78], "I3–Hf(s)": [2.9], "I4–Hf(s)": [2.84], "I5–Hf(s)": [2.9]}, "own_bonds_Å": {"F1–Si2": 1.63, "Si2–I3": 2.91, "Si2–I4": 3.04, "Si2–I5": 2.8}, "bader_charge_e": -0.97, "bader_charges_e": {"F1": -0.86, "Si2": 1.23, "I3": -0.44, "I4": -0.46, "I5": -0.44}, "work_function_eV": {"clean": 4.4, "with_it": 5.13}, "d_band_centre_of_the_bonded_atoms_when_clean_eV": 1.36, "largest_move_of_a_slab_atom_Å": 0.18, "wavenumbers_cm-1": "22 26 29 38 45 60 94 96 106 110 122 130 198 212 774", "poses_and_their_eV_above_it_on_the_structures_mesh": [["Si to 1 Si; I to 1 Hf (×3)", 0.0], ["Si to 1 Si; I to 1 Hf (×2); I to 2 Hf", 0.1], ["Si to 1 Si; I to 1 Hf; I to 2 Hf (×2)", 0.32]], "structure_Å": "F1 0.00 0.00 4.27; Si2 0.10 -0.05 2.65; I3 0.44 2.84 2.50; I4 -2.39 -1.80 2.56; I5 2.78 -0.85 2.60; Si(s) 0.05 -0.85 -0.02; Hf(s) 0.42 3.73 -0.26; Hf(s) -2.36 -2.02 -0.27; Hf(s) 2.82 -0.88 -0.30"}, "doubts": ["Some of these results are doubtful; see the notes after them."], "notes_on_the_results": {"doubts": ["In DFT 1 of its 5 starts didn't stay whole, and the lowest of those became SiFI2* + I*, so this minimum may be a high and short-lived one, whose energy is no guide to how strongly the face binds it."]}, "run_times": ["a search for a fragment's poses with the learned potential PET-MAD (53 atoms): 478 s on 16 vCPUs (AMD EPYC).", "relaxations with a learned potential, and not DFT (53 atoms): 22 s on one shared H100.", "rev-vdW-DF2 relaxation of a slab, 6 runs (48 to 53 atoms): 65 to 127 s each on 16 vCPUs (AMD EPYC, Intel Xeon).", "rev-vdW-DF2 single point on a slab, with a search for lower electronic states, 4 runs (48 to 53 atoms): 25 to 255 s each on 16 vCPUs (AMD EPYC, Intel Xeon).", "r²SCAN+rVV10 single point on a slab, with a search for lower electronic states, 2 runs (48 to 53 atoms): 90 to 191 s each on 16 vCPUs (AMD EPYC, Intel Xeon).", "optB88-vdW single point on a slab, with a search for lower electronic states, 2 runs (48 to 53 atoms): 44 to 50 s each on 16 vCPUs (AMD EPYC, Intel Xeon).", "RPBE single point on a slab, with a search for lower electronic states, 2 runs (48 to 53 atoms): 24 to 53 s each on 16 vCPUs (AMD EPYC, Intel Xeon).", "rev-vdW-DF2 force constants of an adsorbate by finite differences in the DFT code (53 atoms): 550 s on 16 vCPUs (AMD EPYC)."]}